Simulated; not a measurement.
{"formula": "Ba2NdWO6", "space_group": "C2/m", "property": "magnetic ground state among collinear orders", "method": {"name": "r²SCAN+U (U = 3 eV on W)", "program": "our DFT code", "known_error": "On oxides and halides with a U in our tests, it told rightly whether a magnet has a net moment or is an antiferromagnet in 158 of 184, missed measured ordered moments by 0.3 μB on average, and gave an order to 10 of 11 that really have none. Its competing phases and elements may have used any of our builds. Put on one zero, their energies agreed within 0.13 meV per atom in nine of ten, but about one magnetic run in fifty ended in another state."}, "notes": ["The moments are spins alone, and a site's is that within a sphere whose radius is about 0.4 of its atom's shortest bond. That holds only a third to three quarters of a 4d or 5d ion's spin.", "The values with spin–orbit coupling rest on a further run, with no atom moved and the spins started along c. All the others leave it out. That run, and the one without it on the same k-points, are VASP's in r²SCAN+U, since our DFT code can't add it with our PAW files that hold 4f electrons in the core. VASP's hold them there too.", "Nd is calculated as trivalent, with its 4f electrons held in the core, so their moment and levels are left out. Its PAW file is pslibrary's, regenerated with an added f projector that was set by agreement with VASP.", "VASP's runs for spin–orbit coupling didn't start from the ground state's filling of the orbitals, and with a U they may have ended in others.", "The gap in r²SCAN+U may be too narrow, but a U on Mo or W can also open a gap in a crystal that is really a metal.", "The ground state's values with spin–orbit coupling are our DFT code's without it, plus the changes that VASP finds in r²SCAN+U, since our DFT code can't add it with our PAW files that hold 4f electrons in the core.", "The magnetic orders were compared without spin–orbit coupling, which is strong on W, and can change which is lowest.", "A U can give moments to a compound with one d electron that really has none, as it does the metal SrVO₃, and VO₂, whose ions really pair."], "caution": "Some of these results are doubtful; see the notes after them.", "values": {"magnetic_order_without_4f_moments": "antiferromagnetic", "kind_of_order_is_decided_in_this_method": true, "net_moment_without_4f_moments_μB_per_formula_unit": 0.0, "site_moments_without_4f_moments_μB": {"W": [0.42, -0.42]}, "with_spin_orbit": {"sizes_of_spin_moments_without_4f_moments_μB": {"W": 0.4}}, "without_it_on_the_same_k_points": {"sizes_of_spin_moments_without_4f_moments_μB": {"W": 0.42}}, "list_of_orders": [{"order": "the ground state's order (spins opposed in half of the W–W pairs at 6.01 Å, half at 6.06 Å, all at 6.09 Å and all at 6.13 Å)", "energy_meV_per_magnetic_atom": -19.7}, {"order": "spins opposed in half of the W–W pairs at 6.01 Å, half at 6.06 Å, all at 6.09 Å and none at 6.13 Å", "energy_meV_per_magnetic_atom": -12.4}, {"order": "spins opposed in none of the W–W pairs at 6.01 Å, all at 6.06 Å, none at 6.09 Å and all at 6.13 Å", "energy_meV_per_magnetic_atom": -9.0}, {"order": "spins opposed in all of the W–W pairs at 6.01 Å, none at 6.06 Å, none at 6.09 Å and all at 6.13 Å", "energy_meV_per_magnetic_atom": -8.8}, {"order": "parallel spins", "energy_meV_per_magnetic_atom": 0}]}, "structure": {"cell": {"a": 10.381, "b": 6.091, "c": 6.127, "beta": 125.68}, "sites": [["Ba", "4i", 0.2481, 0, 0.7408], ["Nd", "2a", 0, 0, 0], ["W", "2d", 0, 0.5, 0.5], ["O", "4i", 0.2766, 0, 0.2173], ["O", "8j", 0.0327, 0.2661, 0.3023]], "relaxed_in": "r²SCAN+U (U = 3 eV on W)", "starting_structure": "a calculated one from the Alexandria database"}, "ground_state": {"method": "r²SCAN+U", "program": "our DFT code", "energy_above_hull_meV_per_atom": 17}, "notes_on_the_results": {"notes": ["By their coarse meshes of k-points, the list's energies can be several meV off.", "The lowest calculated mixture of competing phases rests on the fitted energy of W, with which that metal's compounds are usually off by 0.1 eV for each of its atoms, and seldom by over 0.3. Alloys and other metal-rich compounds of W are left out in r²SCAN+U, and one of them might lower the mixture.", "Spins are opposed in half of the W–W pairs at 6.02 Å and in half at 6.05 Å. The spins form alternating (1 1 −1) layers, 4.3 Å apart. With its spins parallel, the net moment is 1.00 μB per formula unit, which counts the spin outside the spheres too.", "This is the lowest state found from seven collinear starts. The list's distances and energies, per W, are from rougher runs with fewer k-points, on the structure relaxed from parallel spins. With the two compared states relaxed and with the full k-points, this state lies 20 meV per W below parallel spins. The list leaves out further states, from +0.9 up.", "The electrons with a U may settle in several states, and this is the lowest that a search found in this cell."]}}